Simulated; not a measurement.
{"formula": "BaMg2Ag", "space_group": "Cmcm", "property": "optical response and colour of a metal", "method": {"name": "r²SCAN", "program": "dft", "known_error": "In our tests on 21 metals, its reflectance near 633 nm missed the measured one by 4 percentage points in the median, but by 19 to 28 in copper, TiN and AuAl₂, and in an earlier test by 38 in VN."}, "notes": ["The spectrum is that of independent particles, without local fields or spin–orbit coupling. The free electrons' damping isn't calculated, but taken as 0.1 eV. The transitions between bands are smeared by 0.1 eV, and their lifetimes, which would smooth peaks and dips, are left out.", "A reflectance is a flat surface's at normal incidence, and the colour is that of its mirror reflection in daylight. They and ε are means over polarisations. The film is free-standing and has that mean ε, and the sunlight is AM1.5G. The sphere is far smaller than the wavelength, and a value for a range is a mean over photon energy. The dip is the lowest clear local minimum from 390 to 750 nm, and its place is only rough.", "r²SCAN puts the filled d bands of Ag too high, so any transitions from them begin too low, in a true metal by some tenths of an eV.", "The lowest plasmon is taken as the first energy at which ε₁ rises through zero with an ε₂ under 2, or under 5 if that zero is sharp. The strongest peak of energy loss can lie far higher. Over 8 eV ε₁ often grazes zero, so the plasmon can be many eV wide, and another zero could have counted. Its energy hasn't been tested against measurement."], "values": {"unscreened_plasma_energy_of_free_electrons_eV": 3.64, "least_unscreened_plasma_energy_over_polarisations_eV": 2.51, "polarisation_of_plasmon_and_onset": "along a", "lowest_plasmon_eV": 8.06, "interband_onset_eV": null, "reflectance_percent": {"450 nm": 72, "550 nm": 63, "633 nm": 55, "650 nm": 55}, "permittivity_at_633_nm": {"ε1": -2.7, "ε2": 16}, "dip_in_reflectance": {"wavelength_nm": 630, "reflectance_percent": 55}, "interband_ε2": {"0.5 eV": 64, "0.75 eV": 44, "1 eV": 30, "1.25 eV": 21, "1.5 eV": 15, "2 eV": 16, "3 eV": 5.0, "5 eV": 2.2}, "plasmonic_quality_−ε1/ε2_at_633_nm": 0.17, "colour_CIELAB": {"L*": 83, "a*": -4, "b*": -8, "C*": 9}, "sunlight_absorbed_by_an_opaque_piece_percent": 34, "daylight_through_a_10_nm_film_percent": 24, "width_of_hyperbolic_range_eV": 0.0, "absorption_of_a_small_sphere_in_water_um2_per_um3": {"400 to 700 nm": 21, "700 to 1350 nm": 6.8}, "mean_interband_ε2_from_800_to_2500_nm": 32}, "structure": {"cell": {"a": 4.65, "b": 11.877, "c": 8.538}, "sites": [["Ba", "4c", 0, 0.0494, 0.25], ["Mg", "8f", 0, 0.3305, 0.0604], ["Ag", "4c", 0, 0.7723, 0.25]], "relaxed_in": "r²SCAN", "starting_structure": "a calculated one from the Alexandria database"}, "ground_state": {"method": "r²SCAN", "program": "dft", "energy_above_hull_meV_per_atom": 0, "magnetic_order": "none"}, "notes_on_the_results": {"notes": ["The free electrons' plasma energy is 3.64 eV (4.3 along a, 2.5 along b and 3.8 along c). The plasmon is given for light polarised along a, where the crystal conducts best. With the transitions between bands, the lowest plasmon lies at 8.06 eV, where that polarisation's ε₁ rises through zero and ε₂, with the free electrons' part, is 0.69.", "Up to 8 eV, the mean ε₂ of the transitions between bands has a local peak of 20 at 2.2 eV. For light polarised along a, the ε₂ of the transitions between bands is already over 1 at 0.3 eV, the lowest energy that is looked at, so no onset is given. A clear window, in which it stays under 1 just above the plasmon, is looked for only where the plasmon lies under 5 eV.", "At 633 nm, by axis, ε is −6.1 + 14i along a, −5.3 + 15i along b and 3.1 + 19i along c. Depending on the polarisation, it reflects 58% along a, 57% along b and 51% along c, a contrast of 8 points by the unrounded values.", "Between 0.5 and 5 eV, a small sphere of it in water absorbs with its most prominent peak at 4.14 eV, where its cross-section for each volume is 165 μm² per μm³ and ε is −3.2 + 2.2i for the polarisation that absorbs most. The sphere's plasmon needs ε₁ near −3.5 and a small ε₂.", "From 1.63 eV to 2.11 eV, ε₁ is negative for one polarisation and positive for another. But to count as hyperbolic it has to be larger in size than ε₂ in both, and no such range is 0.05 eV wide. Within that stretch it comes nearest at 1.84 eV, where ε is −8.0 + 13i along a, −6.3 + 16i along b and 3.3 + 16i along c."]}, "run_times": {"this_property": ["r²SCAN single point with independent-particle optics (8 atoms, 300 k-points, 124 bands, k·p interpolation between the k-points): 1.8 min on 4 vCPUs (AMD EPYC)."]}}